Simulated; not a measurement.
{"formula": "CoMnCrO4", "space_group": "P4_122", "property": "orbital make-up of the electronic states", "method": {"name": "r²SCAN+U (U = 2.3 eV on Co, 1.7 eV on Mn and 1 eV on Cr), with Löwdin's projections of the states", "program": "our DFT code", "known_error": "In our tests on eleven compounds of Cr to Ni, VASP's U, which acts on other orbitals than our DFT code's, gave the d states 1 to 9 points more of the valence edge, in one made the lowest empty state another band's, and moved the d states' centre up by up to 0.4 eV and the anion's p down by up to 0.6 in the five where those were compared, while another choice of orbitals often changes a share by 10 to 60% of itself."}, "notes": ["Our DFT code projects the states on free atoms' orbitals, made orthogonal by Löwdin's method, and our own script averages over energy, so counts and shares are approximate.", "A shell's centre is the mean energy of the middle 80% of its filled states, over all its element's atoms, and its marks are the means around their 10% and 90% points. Its count includes its share of the bonds, so a formally empty shell has one too.", "What a shell has below the lowest energy that is counted, as in the 2s bands of N, O and F, is left out, so its count can be short.", "Energies are from the valence-band top, and states are counted down to −12 eV. A shell may have gaps between its marks, so its centre is a mean and needn't be a level. Weight in a distant band can pull a mark far out, and the centre too.", "The U lowers the filled states of the shell that it acts on and raises the empty ones, so these figures depend on its size.", "The shares of the highest filled and the lowest empty state are means over any states that are degenerate with them. Those within 0.3 eV can differ, since a flatter band nearby can outweigh that state.", "The rest of the states lies in shells that aren't named, such as most elements' outer s, or in no orbital, as between the atoms. Most metals' empty p shells aren't projected on, so their neighbours' counts and shares take in part of that weight.", "The remaining notes are on the crystal's structure and ground state.", "In our tests on oxides, the gap in r²SCAN with a U missed measured ones by 0.5 eV on average, and was about as often too wide as too narrow.", "r²SCAN+U can choose the wrong magnetic order, or give one to a crystal that really has none."], "caution": "The crystal's structure or ground state is in some doubt; see the notes after the results.", "structure": {"cell": {"a": 5.831, "c": 8.71}, "sites": [["Co", "4c", 0.2479, 0.2479, 0.375], ["Mn", "4a", 0, 0.252, 0], ["Cr", "4b", 0.5, 0.2507, 0], ["O", "8d", 0.0291, 0.247, 0.7519], ["O", "8d", 0.2476, 0.4813, 0.9826]], "relaxed_in": "r²SCAN+U (U = 2.3 eV on Co, 1.7 eV on Mn and 1 eV on Cr)", "starting_structure": "a calculated one from the Open Quantum Materials Database"}, "values": {"filled_shells": {"Co 3d": {"electrons_per_atom": 7.2, "centre_eV": -3.63, "lower_mark_eV": -6.3, "upper_mark_eV": -1.6}, "Mn 3d": {"electrons_per_atom": 4.9, "centre_eV": -4.36, "lower_mark_eV": -6.7, "upper_mark_eV": -1.8}, "Cr 3d": {"electrons_per_atom": 4.1, "centre_eV": -3.04, "lower_mark_eV": -6.4, "upper_mark_eV": -1.1}, "O 2p": {"electrons_per_atom": 5.1, "centre_eV": -4.59, "lower_mark_eV": -6.7, "upper_mark_eV": -2.1}}, "shares_within_0.3_eV_of_the_valence_band_top_percent": {"O 2p": 48, "Mn 3d": 26, "Co 3d": 13, "Cr 3d": 10, "the rest": 4}, "shares_within_0.3_eV_of_the_conduction_band_bottom_percent": {"Mn 3d": 50, "O 2p": 25, "Co 3d": 7, "Cr 3d": 4, "the rest": 14}, "shares_of_the_highest_filled_state_percent": {"O 2p": 48, "Mn 3d": 24, "Co 3d": 14, "Cr 3d": 11, "the rest": 4}, "shares_of_the_lowest_empty_state_percent": {"Mn 3d": 51, "O 2p": 18, "Cr 3d": 7, "Co 3d": 6, "the rest": 18}, "other_spins_edge_below_the_valence_band_top_eV": 1.59, "other_spins_edge_above_the_conduction_band_bottom_eV": 1.71, "top_and_bottom_have_opposite_spins": false}, "ground_state": {"method": "r²SCAN+U", "program": "our DFT code", "energy_above_hull_meV_per_atom": 18, "magnetic_order": "ferrimagnetic"}, "notes_on_the_results": {"notes": ["The remaining notes are on the crystal's structure and ground state.", "The electrons with a U may settle in several states, and this is the lowest that a search found in this cell."]}, "run_times": {"this_property": ["Our DFT code, r²SCAN+U single point with density of states (28 atoms, 100 k-points, 700-point k-mesh for the density of states, spin-polarised): 2.8 min on 16 vCPUs (AMD EPYC)."]}}